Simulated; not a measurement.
{"formula": "ZrMnSi", "space_group": "Pnma", "property": "altermagnetism and spin splitting", "method": {"name": "r²SCAN", "program": "dft", "known_error": "Its classing of a given order agreed with a second analysis for all 137 antiferromagnets in our tests, so it is as sure as the calculated order and structure."}, "notes": ["In the calculated order, spins are opposed in all of the Mn–Mn pairs at 2.88 Å and in none at 3.86 Å. The real crystal's pattern can be another.", "The remaining notes are on the crystal's structure and ground state.", "r²SCAN can give a metal moments that are too large, or that the real one lacks, and can choose the wrong order.", "r²SCAN's large moments on Mn made several metals' volumes over 5% too large in our tests."], "caution": "The crystal's structure or ground state is in some doubt; see the notes after the results.", "values": {"is_altermagnet": false, "largest_spin_moment_within_a_sphere_μB": 3.23, "best_other_order_less_best_altermagnet_meV_per_magnetic_atom": -65}, "structure": {"cell": {"a": 6.555, "b": 3.859, "c": 7.702}, "sites": [["Zr", "4c", 0.0228, 0.25, 0.1773], ["Mn", "4c", 0.1458, 0.25, 0.5613], ["Si", "4c", 0.2712, 0.25, 0.8741]], "relaxed_in": "r²SCAN", "starting_structure": "a calculated one from the Materials Project"}, "ground_state": {"method": "r²SCAN", "program": "dft", "energy_above_hull_meV_per_atom": 0, "magnetic_order": "antiferromagnetic"}, "notes_on_the_results": {"notes": ["It isn't an altermagnet, since an inversion takes one spin's atoms to the other's, which makes the two spins' bands the same at every k-point. Of the orders that were searched, the best altermagnet lies 65 meV per Mn higher. That compares the best order of each sort on the structure and k-points of the search's rougher runs, and so leaves out what each gains by relaxing.", "The remaining notes are on the crystal's structure and ground state.", "Only estimates put some other structures of this formula higher, so one may still be lower. They rest partly on a stored DFT result in the DFT code's r²SCAN+rVV10, shifted by a fit to the scale of the DFT code's r²SCAN, and partly on a structure that a learned potential relaxed, and DFT didn't."]}}